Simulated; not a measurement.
{"step": "HN(CH3)2* → N(CH3)2* + H*", "face": "NiAl(110)", "about": "Part of a network of reactions for the thermal atomic layer deposition of NiAl on itself. The slab was cut from the crystal at rev-vdW-DF2's lattice (a = 2.881 Å), and is 6.2 Å thick, with its lowest 50% of atoms held and Al and Ni outermost. In rev-vdW-DF2 it had the lowest surface energy of 8 endings of 5 low-index faces that aren't polar, each in its smallest cell, at chemical potentials midway between those of the film's equilibria with its two neighbouring solids. In rev-vdW-DF2's tests of this slab with Cl, CO and an adatom, a finer k-mesh than the energies' moved an energy of adsorption by up to 0.02 eV (1.2%), a wider cell (where the site was the same) by 0.01 eV (1.1%), and more held layers by 0.04 eV (2.9%), where the percentages are of those energies' mean size.", "method": "Plane-wave PAW DFT in our DFT code. rev-vdW-DF2 made the structures and vibrations, from starts that learned potentials proposed, and r²SCAN+rVV10, optB88-vdW and RPBE are single points on those structures. optB88-vdW is close kin to rev-vdW-DF2, so their agreement shows little, and RPBE has no dispersion, so it binds large fragments too weakly. A star marks what is adsorbed. Each fragment is alone in its cell on a clean face, where a film that grows is crowded and rough. Energies are electronic, with no zero-point energy unless they say so. The slab is Al32Ni32, with its lowest 32 atoms held, in a cell of 0.94 nm² by 22.5 Å, with a dipole correction. Its k-mesh is 2×2 shifted for structures and 3×3 for energies, which are extrapolated from a Gaussian smearing of 0.2 eV. Each energy had a search for lower electronic states. rev-vdW-DF2's also tested for a magnet, and the other methods have spin only where it found one. Wavenumbers are with the slab held still, so by the reduced mass the stretch of a bond to one of its atoms is too low, by up to about half where that atom is much the lighter. Reactants and products are each at their lowest found, and apart, from runs that aren't among those timed here. Free molecules and solids were relaxed in rev-vdW-DF2 too, in cells and meshes of their own, and each method has one cutoff for them and the slab. Atoms count as bonded within 1.22 times the sum of their covalent radii plus 0.1 Å, and hollows of different stacking aren't told apart.", "search": "The learned potential PET-MAD began 18 scans and 40 guesses with the bonds half made, and refined the lowest, which it also tried at 24 other places. Another learned potential climbed from 32 copies of the lowest tops. DFT tried 1 of the lowest paths, and a lower one may exist. Moves between sites and conformers are taken to be faster than the step. One calculator jumped between all these structures, which is the likely cause of any warning on its trajectory's energy.", "known_errors": ["Against 15 barriers of small molecules on Ru, Rh, Ir and NiAl, derived from measurements (three are those of functionals that match molecular beams, one of them RPBE), the mean absolute error was 0.41 eV (46% of the mean size) in rev-vdW-DF2, 0.50 (55%) in r²SCAN+rVV10, 0.35 (39%) in optB88-vdW and 0.16 (18%) in RPBE. On average rev-vdW-DF2 put the 7 from the gas 0.56 eV (77%) too low, the 5 splittings on the surface 0.29 eV (31%) too low and the 3 recombinations 0.28 eV (22%) too high. In rev-vdW-DF2, 29 differences between them of over 0.2 eV (0.87 on average) were 58% off, and 86% had the right sign. So rev-vdW-DF2 missed our pass mark (0.2 eV and 25%, with differences under 50% off and 85% right in sign). RPBE met it. Trends between faces are barely tested. No measured case had a halogen, a precursor or a large ligand, or was on Mo or a silicide.", "A random 162 steps were searched again on PET-MAD alone, about three times as hard and from another seed. In rev-vdW-DF2 its top was over 0.1 eV lower (about 14% of a typical barrier) in 24, and that much higher in 11. Only 10 of the lower ones were converged saddles that lead to the products, and those were at most 0.5 eV lower.", "As a test of the program alone, VASP made r²SCAN+rVV10 single points on the same structures for 1099 steps of smaller fragments without spin. Its barriers differed from our DFT code's by a mean 0.004 eV (0.6% of their mean size), and by at most 0.03."], "outcome": "The top is a saddle that was converged on DFT's forces, with a negative curvature along its mode. DFT relaxations from its two sides gave the structures before and after it. Those could stop at 0.05 eV/Å, so either may be a shelf and no true minimum.", "top_above_the_reactants_eV": {"rev-vdW-DF2": 1.04, "r²SCAN+rVV10": 1.11, "optB88-vdW": 1.06, "RPBE": 1.17, "range": "0.13 eV, 12% of their mean size (0.07 eV without RPBE)"}, "top_above_the_free_molecule_eV": {"rev-vdW-DF2": -0.07, "r²SCAN+rVV10": -0.11, "optB88-vdW": -0.1, "RPBE": 0.78, "range": "0.89 eV, 336% of their mean size (0.04 eV without RPBE)", "signs": "differ, but only by RPBE's"}, "reaction_energy_eV": {"rev-vdW-DF2": 0.38, "r²SCAN+rVV10": 0.36, "optB88-vdW": 0.38, "RPBE": 0.64, "range": "0.28 eV, 64% of their mean size (0.02 eV without RPBE)", "signs": "agree"}, "rates": {"about": "By transition-state theory, at kT/h over the highest in free energy of the top and the two sides, with no tunnelling, diffusion or count of equivalent paths. Where two fragments meet, a constant is per site, and is to be multiplied by both coverages. The adsorbate's atoms vibrate harmonically on a rigid slab, with imaginary modes and those under 50 cm⁻¹ raised to that, which understates the entropy of what is loosely bound.", "°C": [200, 300, 400], "forward": {"rev-vdW-DF2_zero_point_change_to_the_top_eV": -0.26, "rev-vdW-DF2_prefactor_over_the_top_at_300_°C_per_s": "5.2e+12", "log10_rate_constant_per_s": {"rev-vdW-DF2": [4.2, 5.8, 6.9], "r²SCAN+rVV10": [3.5, 5.2, 6.4], "optB88-vdW": [4.1, 5.7, 6.8], "RPBE": [2.9, 4.7, 5.9], "range": [1.3, 1.1, 1.0], "range_without_RPBE": [0.7, 0.6, 0.5]}}, "backward": {"rev-vdW-DF2_zero_point_change_to_the_top_eV": -0.05, "rev-vdW-DF2_prefactor_over_the_top_at_300_°C_per_s": "1.8e+13", "log10_rate_constant_per_s": {"rev-vdW-DF2": [6.6, 7.8, 8.7], "r²SCAN+rVV10": [5.7, 7.1, 8.0], "optB88-vdW": [6.5, 7.7, 8.6], "RPBE": [8.1, 9.0, 9.7], "range": [2.4, 1.9, 1.7], "range_without_RPBE": [0.9, 0.7, 0.7]}}, "from_the_gas": {"about": "Of an ideal gas that is trapped at every collision, and then either leaves or takes this step, on 15 sites a nm².", "collisions_per_site_and_s_at_10_Pa": [12000.0, 11000.0, 10000.0], "log10_chance_per_collision": {"rev-vdW-DF2": [-1.9, -2.1, -2.3], "r²SCAN+rVV10": [-1.4, -1.8, -2.0], "optB88-vdW": [-1.5, -1.8, -2.0], "RPBE": [-10.8, -9.6, -8.6], "range": [9.4, 7.8, 6.6], "range_without_RPBE": [0.5, 0.3, 0.3]}}}, "in_rev-vdW-DF2": {"apart": {"HN(CH3)2*": "N to 1 Al", "N(CH3)2*": "N to 2 Al", "H*": "H to 1 Al and 2 Ni"}, "along_the_path": {"before": {"eV_against_the_top_on_the_structures_mesh": -1.04, "parting_N5–H6_Å": 1.03, "bonded": "N to 1 Al"}, "top": {"eV_against_the_top_on_the_structures_mesh": 0.0, "parting_N5–H6_Å": 1.71, "bonded": "N to 1 Al; H to 1 Ni"}, "after": {"eV_against_the_top_on_the_structures_mesh": -0.43, "parting_N5–H6_Å": 3.06, "bonded": "N to 1 Al and 1 Ni; H to 1 Al and 1 Ni"}}, "at_the_top": {"bonds_to_the_slab_Å": {"N5–Al(s)": [1.92], "H6–Ni(s)": [1.61]}, "own_bonds_Å": {"C1–N5": 1.45, "N5–C7": 1.45}, "bader_charge_e": -0.63, "bader_charges_e": {"C1": 0.32, "N5": -1.22, "C7": 0.33}, "work_function_eV": {"clean": 4.89, "with_it": 4.3}, "d_band_centre_of_the_bonded_atoms_when_clean_eV": -1.53, "largest_move_of_a_slab_atom_Å": 0.25, "wavenumbers_cm-1": "365i 71 92 114 196 213 241 258 375 490 665 908 1025 1058 1080 1117 1147 1209 1376 1398 1403 1417 1424 1443 2863 2871 2914 2922 2935 2952", "structure_Å": "C1 0.00 0.00 2.96; H2 0.76 0.18 3.74; H3 -0.11 0.91 2.36; H4 -0.97 -0.18 3.47; N5 0.37 -1.13 2.12; H6 1.78 -0.81 1.22; C7 0.65 -2.32 2.90; H8 1.09 -3.10 2.25; H9 -0.27 -2.74 3.34; H10 1.36 -2.10 3.72; Al(s) -0.02 -1.19 0.24; Ni(s) 2.55 -1.15 -0.16"}}, "notes": ["No barrier was sought between the gas and its adsorbed state."], "run_times": ["a search for a fragment's poses with the learned potential PET-MAD (74 atoms): 335 s on 16 vCPUs (AMD EPYC).", "a search for a step's saddles with the learned potential PET-MAD (74 atoms): 402 s on 16 vCPUs (AMD EPYC).", "rev-vdW-DF2 search for a saddle and its ends in our DFT code, with the learned potential PET-MAD choosing the steps (74 atoms): 349 s on 16 vCPUs (AMD EPYC).", "rev-vdW-DF2 relaxation of a slab in our DFT code (64 atoms): 23 s on 16 vCPUs (AMD EPYC).", "rev-vdW-DF2 single point on a slab in our DFT code, with a search for lower electronic states, 3 runs (64 to 74 atoms): 11 to 208 s each on 16 vCPUs (AMD EPYC).", "r²SCAN+rVV10 single point on a slab in our DFT code, with a search for lower electronic states, 2 runs (64 to 74 atoms): 71 to 106 s each on 16 vCPUs (AMD EPYC).", "optB88-vdW single point on a slab in our DFT code, with a search for lower electronic states, 2 runs (64 to 74 atoms): 18 to 34 s each on 16 vCPUs (AMD EPYC).", "RPBE single point on a slab in our DFT code, with a search for lower electronic states, 2 runs (64 to 74 atoms): 17 to 31 s each on 16 vCPUs (AMD EPYC).", "searches for saddles and their ends with a learned potential, and not DFT (74 atoms): 13 s on one shared H100.", "rev-vdW-DF2 force constants of an adsorbate by finite differences in our DFT code, 2 runs (74 atoms): 355 to 356 s each on 16 vCPUs (AMD EPYC)."]}